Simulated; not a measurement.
{"formula": "MgTiO(BO3)", "space_group": "Pmc2_1", "property": "altermagnetism and spin splitting", "method": {"name": "r²SCAN+U (U = 1.4 eV on Ti)", "program": "dft", "known_error": "Its classing of a given order agreed with a second analysis for all 137 antiferromagnets in our tests, so it is as sure as the calculated order and structure."}, "notes": ["The remaining notes are on the crystal's structure and ground state.", "r²SCAN+U can choose the wrong magnetic order, or give one to a crystal that really has none.", "A U can give moments to a compound with one d electron that really has none, as it does the metal SrVO₃, and VO₂, whose ions really pair."], "structure": {"cell": {"a": 3.151, "b": 9.43, "c": 9.321}, "sites": [["Mg", "2a", 0, 0.0544, 0], ["Mg", "2a", 0, 0.3181, 0.4773], ["Ti", "2b", 0.5, 0.1788, 0.7178], ["Ti", "2b", 0.5, 0.4482, 0.2009], ["B", "2a", 0, 0.371, 0.9312], ["B", "2b", 0.5, 0.1293, 0.2638], ["O", "2a", 0, 0.1373, 0.6002], ["O", "2a", 0, 0.2398, 0.8669], ["O", "2a", 0, 0.3818, 0.077], ["O", "2a", 0, 0.495, 0.8511], ["O", "2b", 0.5, 0.0067, 0.3476], ["O", "2b", 0.5, 0.1202, 0.1195], ["O", "2b", 0.5, 0.2619, 0.3327], ["O", "2b", 0.5, 0.3729, 0.6123]], "relaxed_in": "r²SCAN+U (U = 1.4 eV on Ti)", "starting_structure": "a calculated one from the Alexandria database"}, "values": {"is_altermagnet": false, "largest_spin_moment_within_a_sphere_μB": 0.69, "best_other_order_less_best_altermagnet_meV_per_magnetic_atom": -21}, "ground_state": {"method": "r²SCAN+U", "program": "dft", "energy_above_hull_meV_per_atom": 0, "magnetic_order": "antiferromagnetic"}, "notes_on_the_results": {"notes": ["In the calculated order, spins are opposed in all of the Ti1–Ti1 pairs at 3.15 Å and in all of the Ti2–Ti2 pairs at 3.15 Å. An element's sites are numbered as they come in the structure. The real crystal's pattern can be another.", "It isn't an altermagnet, since a translation takes one spin's atoms to the other's, which makes the two spins' bands the same at every k-point. Of the orders that were searched, the best altermagnet lies 21 meV per Ti higher. That compares the best order of each sort on the structure and k-points of the search's rougher runs, and so leaves out what each gains by relaxing."]}}